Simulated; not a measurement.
{"formula": "CdBeTe2", "space_group": "I-42d", "property": "Seebeck coefficient against doping and temperature", "of": {"carriers": "holes"}, "method": {"name": "Boltzmann equation at a constant relaxation time, on r²SCAN's bands with spin–orbit coupling and without rVV10", "program": "The DFT code and BoltzTraP2 26.3.1"}, "notes": ["BoltzTraP2 interpolated the bands from 189 k-points that symmetry leaves distinct, and misses further points near the edges by about 2 meV.", "Each mass is that of one parabolic band with as many holes and the same conductivity or Seebeck coefficient.", "The values without an axis are for grains of all orientations side by side.", "While one sign of carrier conducts, the coefficient depends on how the relaxation time changes with energy, and not on its length. The second set of values has scattering in proportion to the density of states, which in doped crystals missed measurements by more, nearly always falling short, and sometimes had the wrong sign.", "The highest power factor is sought among the dopings of 10¹⁷ to 10²¹ per cm³ that give the coefficient the carriers' own sign, and leave the Fermi level within 0.5 eV of the gap.", "Doping only moves the Fermi level in the static crystal's bands, which is crude at 10²¹ per cm³. Phonon drag and polarons are left out, and whether the crystal can be so doped or so heated isn't calculated.", "The remaining notes are on the crystal's structure and ground state.", "The gap in r²SCAN+rVV10 is typically 20 to 30% too narrow, by our tests.", "With spin–orbit coupling a gap in r²SCAN+rVV10 is usually too narrow, so it needn't be nearer the real one than the gap without."], "caution": "Some of these results are doubtful; see the notes after them.", "values": {"net_doping_per_cm3": [1e+18, 1e+19, 1e+20, 1e+21], "seebeck_coefficient_microvolt_per_K": {"300 K": [453, 263, 105, 32], "600 K": [558, 361, 179, 63], "900 K": [620, 422, 233, 91]}, "seebeck_coefficient_with_scattering_by_density_of_states_microvolt_per_K": {"300 K": [361, 185, 62, 7], "600 K": [480, 287, 118, 17], "900 K": [542, 346, 162, 31]}, "seebeck_coefficient_by_axis_microvolt_per_K": {"a": {"300 K": [458, 267, 105, 31], "600 K": [559, 362, 179, 62], "900 K": [620, 422, 233, 90]}, "c": {"300 K": [444, 257, 105, 32], "600 K": [555, 359, 179, 64], "900 K": [619, 422, 234, 93]}}, "conductivity_over_relaxation_time_1e18_per_ohm_m_s": {"300 K": [0.056, 0.55, 5.3, 40], "600 K": [0.052, 0.52, 5.0, 39], "900 K": [0.048, 0.48, 4.6, 37]}, "conductivity_over_relaxation_time_by_axis_1e18_per_ohm_m_s": {"a": {"300 K": [0.054, 0.54, 5.3, 40], "600 K": [0.052, 0.52, 5.0, 39], "900 K": [0.048, 0.48, 4.6, 37]}, "c": {"300 K": [0.059, 0.57, 5.3, 40], "600 K": [0.053, 0.52, 5.0, 39], "900 K": [0.048, 0.48, 4.6, 37]}}, "fermi_level_below_the_valence_band_top_eV": {"300 K": [-0.06, 0.0, 0.11, 0.37], "600 K": [-0.19, -0.07, 0.08, 0.36], "900 K": [-0.35, -0.17, 0.03, 0.34]}, "conductivity_mass_in_electron_masses": {"300 K": [0.51, 0.51, 0.53, 0.71], "600 K": [0.54, 0.54, 0.56, 0.73], "900 K": [0.59, 0.59, 0.61, 0.76]}, "seebeck_mass_in_electron_masses": {"300 K": [0.73, 0.76, 0.82, 1.1], "600 K": [0.82, 0.83, 0.86, 1.1], "900 K": [0.89, 0.89, 0.91, 1.1]}, "highest_power_factor_over_relaxation_time_1e10_W_per_m_K2_s": {"300 K": 5.9, "600 K": 17, "900 K": 32}, "doping_at_that_power_factor_per_cm3": {"300 K": 7e+19, "600 K": 3e+20, "900 K": 5e+20}, "seebeck_coefficient_at_that_power_factor_microvolt_per_K": {"300 K": 124, "600 K": 121, "900 K": 125}, "gap_of_these_bands_eV": 2.08}, "structure": {"cell": {"a": 6.141, "c": 11.774}, "sites": [["Cd", "4a", 0, 0, 0], ["Be", "4b", 0, 0, 0.5], ["Te", "8d", 0.3002, 0.25, 0.125]], "relaxed_in": "r²SCAN+rVV10", "starting_structure": "a calculated one from the Alexandria database"}, "ground_state": {"method": "r²SCAN+rVV10", "program": "dft", "energy_above_hull_meV_per_atom": 18, "magnetic_order": "none"}, "notes_on_the_results": {"notes": ["The bands have a gap of 2.08 eV, against a gap of 2.34 eV without spin–orbit coupling.", "Within 0.3 eV of their top, the valence bands have maxima at Γ (one valley) and at Γ (one valley, 0.04 eV lower)."], "on_the_method": {"known_error": "In our only tests with gaps over 1 eV in r²SCAN, on three oxides and TiCoSb, whose gaps reach 2.2 eV, it fell short of all 14 measured coefficients, typically by a third."}}, "run_times": {"this_property": ["r²SCAN single point, 2 runs (8 atoms): 7 s (75 k-points) and 13 s (200 k-points) on 4 vCPUs (AMD EPYC).", "r²SCAN single point with band energies, 3 runs (8 atoms, 75 k-points): from 10 s (bands at 9 k-points) to 19 s (bands at 49 k-points) on 4 vCPUs (AMD EPYC), summing to 39 s.", "r²SCAN+SOC single point with band energies, 3 runs (8 atoms, 75 k-points): from 18 s (bands at 27 k-points) to 37 s (bands at 94 k-points) on 16 vCPUs (AMD EPYC), summing to 91 s.", "r²SCAN+SOC single point with band energies (8 atoms, 75 k-points, bands at 5 k-points): 28 s on 4 vCPUs (AMD EPYC).", "BoltzTraP2, band interpolation and Boltzmann transport (8 atoms, 18 bands, 189 irreducible k-points): 12 s on 4 vCPUs (AMD EPYC).", "BoltzTraP2, band interpolation and search for valleys (8 atoms, 18 bands, 189 irreducible k-points): 11 s on 4 vCPUs (AMD EPYC).", "Together these used 32 vCPU-minutes."]}}